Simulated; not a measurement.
{"material": "amorphous SiO₂/largely crystalline HfO₂ with an oxide layer of 75% Sr and 25% Te", "family": "dipole layers between amorphous silica and largely crystalline hafnia", "design": {"dopant": "Te", "codopant": "Sr", "share": 75}, "added_cations_1e14_per_cm2": {"Sr": 5.44, "Te": 1.81}, "method": "Learned potentials made this structure. NEP89 quenched the two films, and PET-MAD relaxed them, and then, with every mass set to 25 u, melted the middle of the stack at 5000 K, held it at 3200 K for 4.5 ps, cooled it to 1400 K in 9 ps and then to 100 K, and relaxed it. r²SCAN at 500 eV (PAW, Γ point, dipole correction) then relaxed it for up to 12 steps, towards 0.12 eV/Å. Atoms tagged 0 stayed where the potentials put them, and those tagged 2 moved as one body. The undoped stacks' and crystalline oxides' values were calculated beforehand in the DFT code, with the same PAW files. A threshold shift is the vacuum step of a blank, which is the same stack with a layer of HfO₂, less this stack's.", "check_against_measurements": "This method missed its check: for six elements, differences between mean shifts were 0.32 V off, where 0.25 was allowed and predicting no change gives 0.44. That supports a large change's direction, and not its size. The other quantities are unchecked. Measured with Sr alone, in other stacks: the most negative of five caps of unknown dose (Kirsch et al., Applied Physics Letters, 2008), whose shifts were 0.25 to 0.6 V in size (Sivasubramani et al., VLSI Symposium 2007). No measured shift was compared for Te.", "limits": "There is no silicon channel, gate metal or fixed charge, and the layer was put at the interface by hand. The potentials have no explicit long-range electrostatics. PET-MAD's energies favour large dipoles more than r²SCAN's do, so it probably exaggerates differences between layers. The slab's free faces can set its gap. The melt's height is fixed by an assumed volume for each oxide, which the added thickness mostly repeats.", "note": "This is one small glass. Its step scatters from glass to glass by 0.6 to 1.2 V, depending on the layer, so only the mean of many is a prediction. A state's shares are as the DFT code divides it among the atoms, and another division would give other shares.", "zero_of_the_shifts": "The blank only adds HfO₂ to HfO₂, which should shift nothing, yet its vacuum step lies 0.26 ± 0.05 V from that of the stack with no layer, for an unknown cause. So the zero of these shifts is unsure by about that much, and those from the blank were mostly more negative than the measured ones.", "threshold_shift_of_all_cells_V": {"mean": -1.175, "standard_error": 0.09, "cells": 128, "mean_from_the_stack_with_no_layer": -0.911}, "r2SCAN": {"vacuum_step_hafnia_less_silica_eV": -0.012, "slab_gap_eV": 3.151, "highest_filled_state_shares": {"O": 0.94, "Si": 0.01, "Hf": 0.05, "Te": 0.0, "Sr": 0.01}, "lowest_empty_state_shares": {"O": 0.47, "Si": 0.01, "Hf": 0.03, "Te": 0.44, "Sr": 0.04}, "threshold_shift_V": -0.722, "largest_force_left_eV_per_angstrom": 0.099, "dopants": {"Sr": {"effective_coordination_number": 5.25, "oxygen_bond_angstrom": 2.513, "share_of_its_oxygens_on_Si": 0.24, "share_of_its_oxygens_on_Hf": 0.72}, "Te": {"effective_coordination_number": 2.95, "oxygen_bond_angstrom": 1.883, "share_of_its_oxygens_on_Si": 0.0, "share_of_its_oxygens_on_Hf": 0.4}}, "Si_O_Si_bridges": 46, "oxygens_on_one_Si": 4, "O_O_bonds": 0}, "structure_from_the_learned_potentials": {"cell_angstrom": [10.5, 10.5, 30.0], "elements": "O O Si O O O O O O O Si O O O Si Si O O Si Si O O Si Si O O Si O Si Si O Si Si Si Si Si O Si Si O Si O Si O O O O O Si O O O O O O Si O O O O O O O Si O O Si O O O O O O Hf Hf Hf O O O Hf O O O O O Hf O O O Hf Hf Hf O O O Hf O O O O O Hf O O O O O O O Hf O O O O Hf O Hf O O Hf Hf O O O Hf O O O O O Hf O Hf Hf Hf Hf O Hf O O O Hf O Hf O O Te O O O Sr O O Sr O O Sr Sr Sr Sr O Te", "tags": "101000101101001011110110100000111000111111111010111100001000001000010111221122212111221111121222212112122121221211111212211122222221111211122221111111111111111111", "positions_angstrom": [[8.291, 8.708, 10.337], [10.096, 2.97, 6.416], [0.889, 9.819, 11.686], [10.276, 7.886, 8.539], [8.275, 9.634, 7.896], [0.673, 5.413, 7.657], [8.561, 4.936, 10.668], [6.567, 9.819, 5.751], [1.276, 6.377, 10.049], [1.115, 0.633, 12.582], [7.968, 6.648, 6.765], [6.157, 4.654, 14.396], [10.433, 0.871, 7.96], [6.603, 4.826, 8.757], [5.668, 9.226, 13.227], [10.237, 1.318, 6.406], [4.969, 2.891, 12.853], [10.303, 0.842, 17.597], [8.014, 2.111, 11.522], [2.02, 5.252, 10.924], [8.426, 7.992, 5.909], [3.507, 1.529, 11.277], [6.207, 3.911, 13.022], [3.906, 7.888, 8.315], [2.986, 6.282, 11.792], [9.047, 0.356, 5.781], [1.273, 0.52, 8.791], [5.052, 3.951, 6.935], [8.095, 9.594, 6.283], [8.754, 8.41, 8.847], [7.102, 2.751, 10.335], [3.4, 7.865, 11.399], [3.157, 2.509, 10.053], [2.573, 0.771, 6.251], [4.541, 2.48, 7.386], [5.128, 10.182, 6.416], [2.081, 8.71, 11.816], [1.759, 0.633, 14.13], [8.367, 9.459, 11.751], [7.225, 8.879, 12.755], [7.038, 4.405, 10.268], [4.592, 8.208, 12.455], [4.262, 1.476, 12.713], [3.002, 4.094, 10.407], [0.863, 1.522, 15.153], [2.347, 10.496, 7.687], [7.556, 2.849, 12.922], [4.578, 6.407, 8.166], [9.816, 3.908, 10.443], [0.642, 4.421, 11.291], [6.192, 4.81, 11.606], [9.549, 2.502, 11.193], [7.896, 7.128, 8.334], [5.435, 1.147, 7.098], [3.135, 2.264, 6.59], [9.962, 4.317, 7.378], [7.999, 0.521, 11.619], [4.354, 2.448, 8.992], [2.32, 7.533, 8.076], [6.473, 6.124, 6.408], [8.878, 5.3, 6.655], [1.109, 0.936, 5.57], [3.959, 8.232, 9.92], [0.96, 6.769, 8.551], [9.624, 3.639, 8.825], [4.681, 8.892, 7.301], [5.628, 5.337, 7.558], [1.796, 1.951, 9.389], [3.78, 10.468, 5.492], [9.924, 9.223, 12.188], [9.48, 7.71, 16.926], [0.87, 10.111, 10.069], [5.77, 5.688, 22.498], [7.025, 2.186, 24.079], [8.802, 3.901, 18.851], [5.862, 1.972, 20.202], [8.494, 5.69, 22.684], [5.771, 2.187, 22.497], [5.733, 0.438, 24.454], [2.968, 7.527, 18.861], [5.732, 7.443, 24.453], [2.327, 1.922, 19.242], [10.024, 4.322, 14.721], [4.521, 8.831, 18.642], [0.478, 3.939, 24.445], [9.61, 7.439, 22.972], [1.876, 9.587, 14.5], [9.673, 7.326, 20.791], [7.862, 2.244, 19.59], [1.632, 1.834, 17.24], [8.545, 0.491, 18.505], [7.027, 9.185, 24.079], [9.827, 3.954, 20.86], [3.246, 2.189, 22.693], [5.774, 9.184, 22.496], [9.608, 3.939, 22.971], [0.479, 0.438, 24.446], [4.43, 7.398, 20.855], [8.495, 9.188, 22.685], [7.361, 5.318, 19.275], [6.894, 7.656, 20.144], [4.358, 7.441, 22.983], [1.652, 9.144, 18.909], [8.175, 7.437, 24.502], [2.92, 3.939, 24.505], [4.581, 5.624, 18.728], [5.732, 3.941, 24.454], [1.989, 3.967, 20.743], [8.173, 3.939, 24.498], [1.77, 9.188, 24.079], [9.889, 5.764, 18.751], [0.478, 7.438, 24.446], [2.515, 7.375, 16.929], [7.692, 0.253, 16.777], [5.714, 5.843, 20.338], [4.872, 3.912, 20.789], [0.749, 2.371, 20.373], [0.521, 5.683, 22.489], [8.171, 3.619, 17.047], [1.772, 5.686, 24.078], [7.027, 5.689, 24.079], [1.705, 7.4, 20.609], [4.621, 0.48, 20.896], [5.016, 2.59, 18.56], [9.608, 0.44, 22.973], [3.243, 9.191, 22.693], [2.919, 0.439, 24.508], [3.244, 5.69, 22.692], [0.518, 2.187, 22.491], [8.174, 0.437, 24.5], [4.359, 0.44, 22.984], [10.233, 0.517, 20.722], [8.472, 7.217, 18.94], [0.361, 9.034, 20.356], [5.511, 9.177, 20.299], [4.36, 3.941, 22.982], [8.312, 6.589, 14.706], [3.32, 3.857, 19.069], [2.817, 0.435, 16.833], [0.52, 9.184, 22.491], [8.491, 2.188, 22.685], [1.772, 2.188, 24.077], [2.918, 7.439, 24.506], [0.741, 5.64, 20.394], [2.658, 3.59, 17.14], [2.088, 5.588, 18.879], [7.977, 8.137, 15.848], [6.99, 7.272, 17.2], [0.809, 6.716, 14.533], [6.628, 0.09, 19.388], [6.077, 4.793, 16.798], [9.168, 9.148, 19.091], [0.169, 3.176, 18.555], [3.166, 7.666, 14.642], [5.45, 8.979, 14.788], [3.233, 1.324, 13.929], [5.119, 0.049, 17.012], [0.907, 9.264, 16.666], [8.946, 2.193, 15.322], [0.936, 5.396, 16.764], [5.321, 0.24, 12.72], [9.855, 5.868, 13.734]]}, "structure_after_r2SCAN": {"cell_angstrom": [10.5, 10.5, 30.0], "elements": "O O Si O O O O O O O Si O O O Si Si O O Si Si O O Si Si O O Si O Si Si O Si Si Si Si Si O Si Si O Si O Si O O O O O Si O O O O O O Si O O O O O O O Si O O Si O O O O O O Hf Hf Hf O O O Hf O O O O O Hf O O O Hf Hf Hf O O O Hf O O O O O Hf O O O O O O O Hf O O O O Hf O Hf O O Hf Hf O O O Hf O O O O O Hf O Hf Hf Hf Hf O Hf O O O Hf O Hf O O Te O O O Sr O O Sr O O Sr Sr Sr Sr O Te", "tags": "101000101101001011110110100000111000111111111010111100001000001000010111221122212111221111121222212112122121221211111212211122222221111211122221111111111111111111", "positions_angstrom": [[8.276, 8.712, 10.324], [10.096, 2.97, 6.416], [0.891, 9.786, 11.664], [10.276, 7.886, 8.539], [8.275, 9.634, 7.896], [0.673, 5.413, 7.657], [8.54, 4.921, 10.659], [6.567, 9.819, 5.751], [1.281, 6.349, 10.035], [1.137, 0.6, 12.548], [7.968, 6.648, 6.765], [6.083, 4.664, 14.341], [10.433, 0.871, 7.96], [6.603, 4.826, 8.757], [5.672, 9.185, 13.208], [10.237, 1.318, 6.406], [4.948, 2.838, 12.828], [10.3, 0.759, 17.514], [8.002, 2.094, 11.514], [2.014, 5.232, 10.93], [8.426, 7.992, 5.909], [3.513, 1.469, 11.244], [6.164, 3.885, 12.992], [3.906, 7.888, 8.315], [2.99, 6.262, 11.775], [9.047, 0.356, 5.781], [1.273, 0.52, 8.791], [5.052, 3.951, 6.935], [8.095, 9.594, 6.283], [8.754, 8.41, 8.847], [7.107, 2.726, 10.305], [3.405, 7.842, 11.385], [3.157, 2.486, 10.058], [2.573, 0.771, 6.251], [4.541, 2.48, 7.386], [5.128, 10.182, 6.416], [2.076, 8.674, 11.765], [1.777, 0.554, 14.097], [8.367, 9.443, 11.748], [7.229, 8.844, 12.738], [7.022, 4.379, 10.261], [4.598, 8.172, 12.433], [4.271, 1.41, 12.68], [2.992, 4.062, 10.432], [0.889, 1.466, 15.096], [2.347, 10.496, 7.687], [7.522, 2.844, 12.895], [4.578, 6.407, 8.166], [9.802, 3.902, 10.445], [0.63, 4.411, 11.283], [6.144, 4.773, 11.572], [9.536, 2.497, 11.192], [7.896, 7.128, 8.334], [5.435, 1.147, 7.098], [3.135, 2.264, 6.59], [9.962, 4.317, 7.378], [8.011, 0.506, 11.626], [4.354, 2.448, 8.992], [2.32, 7.533, 8.076], [6.473, 6.124, 6.408], [8.878, 5.3, 6.655], [1.109, 0.936, 5.57], [3.972, 8.232, 9.91], [0.96, 6.769, 8.551], [9.624, 3.639, 8.825], [4.681, 8.892, 7.301], [5.628, 5.337, 7.558], [1.795, 1.95, 9.375], [3.78, 10.468, 5.492], [9.925, 9.2, 12.166], [9.494, 7.619, 16.875], [0.864, 10.094, 10.046], [5.791, 5.592, 22.42], [7.045, 2.09, 24.002], [8.804, 3.804, 18.786], [5.882, 1.876, 20.143], [8.514, 5.594, 22.607], [5.791, 2.09, 22.42], [5.753, 0.341, 24.376], [2.982, 7.443, 18.817], [5.752, 7.346, 24.376], [2.331, 1.824, 19.177], [10.002, 4.21, 14.758], [4.532, 8.743, 18.574], [0.499, 3.842, 24.368], [9.63, 7.342, 22.895], [1.851, 9.496, 14.435], [9.69, 7.224, 20.71], [7.881, 2.146, 19.552], [1.646, 1.75, 17.185], [8.562, 0.386, 18.47], [7.048, 9.088, 24.002], [9.838, 3.861, 20.777], [3.266, 2.093, 22.616], [5.794, 9.087, 22.418], [9.628, 3.842, 22.894], [0.499, 0.341, 24.369], [4.435, 7.298, 20.764], [8.515, 9.091, 22.608], [7.377, 5.226, 19.205], [6.904, 7.558, 20.077], [4.378, 7.345, 22.906], [1.673, 9.064, 18.85], [8.195, 7.34, 24.425], [2.94, 3.842, 24.428], [4.612, 5.518, 18.648], [5.752, 3.844, 24.377], [2.001, 3.869, 20.673], [8.193, 3.842, 24.42], [1.79, 9.091, 24.002], [9.898, 5.659, 18.68], [0.498, 7.342, 24.369], [2.524, 7.282, 16.874], [7.726, 0.1, 16.731], [5.729, 5.752, 20.264], [4.882, 3.813, 20.707], [0.752, 2.282, 20.302], [0.542, 5.586, 22.412], [8.118, 3.463, 17.008], [1.792, 5.59, 24.0], [7.047, 5.592, 24.001], [1.713, 7.309, 20.546], [4.64, 0.381, 20.813], [5.04, 2.476, 18.492], [9.629, 0.343, 22.896], [3.263, 9.094, 22.616], [2.939, 0.342, 24.431], [3.264, 5.594, 22.614], [0.538, 2.09, 22.414], [8.195, 0.34, 24.423], [4.38, 0.343, 22.907], [10.23, 0.429, 20.63], [8.491, 7.121, 18.899], [0.378, 8.945, 20.288], [5.526, 9.084, 20.228], [4.38, 3.844, 22.905], [8.315, 6.475, 14.72], [3.337, 3.761, 19.014], [2.812, 0.342, 16.75], [0.54, 9.087, 22.414], [8.512, 2.091, 22.608], [1.792, 2.091, 24.0], [2.938, 7.342, 24.429], [0.755, 5.545, 20.325], [2.674, 3.504, 17.087], [2.118, 5.498, 18.828], [8.007, 8.06, 15.812], [6.998, 7.219, 17.144], [0.798, 6.588, 14.451], [6.651, -0.011, 19.322], [6.102, 4.75, 16.745], [9.194, 9.052, 19.026], [0.174, 3.084, 18.471], [3.173, 7.56, 14.618], [5.446, 8.94, 14.761], [3.262, 1.217, 13.902], [5.118, -0.012, 16.986], [0.908, 9.171, 16.616], [8.982, 2.037, 15.337], [0.955, 5.302, 16.723], [5.349, 0.193, 12.669], [9.82, 5.724, 13.741]]}, "run_times": ["melt and quench of 2 cells with the learned potential PET-MAD, 64 runs (162 atoms): 2,706 to 5,179 s each on 4 vCPUs (AMD EPYC, Intel Xeon).", "r²SCAN relaxation, 128 runs (162 atoms): 121 to 1,333 s each on 16 vCPUs (AMD EPYC, Intel Xeon).", "HSE06 single point, 4 runs (162 atoms): 609 to 1,243 s each on 16 vCPUs (AMD EPYC, Intel Xeon)."]}